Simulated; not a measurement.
{"formula": "Sr3CaSn4O12", "space_group": "Pm", "property": "band gap", "method": {"name": "HSE06, without phonons or spin–orbit coupling, but for the values that name the coupling", "program": "dft", "known_error": "In our tests on 31 oxides and halides of Zn, Cd, Ga, In, Ge, Sn or Sb, HSE06's gap was nearly always narrower than the measured one, by 0.55 eV on average."}, "notes": ["The change that spin–orbit coupling makes to the gap is from HSE06 made self-consistent with it.", "Coordinates of k are in the reciprocal axes of the conventional cell."], "structure": {"cell": {"a": 5.672, "b": 8.047, "c": 5.721, "beta": 89.93}, "sites": [["Sr", "1a", 0, 0, 0], ["Sr", "1a", 0.4836, 0, 0.4932], ["Sr", "1b", 0.4975, 0.5, 0.5594], ["Ca", "1b", 0.9841, 0.5, 0.0738], ["Sn", "2c", 0.4922, 0.2523, 0.0279], ["Sn", "2c", 0.993, 0.2517, 0.5307], ["O", "1a", 0.5627, 0, 0.0372], ["O", "1a", 0.9206, 0, 0.5507], ["O", "1b", 0.0632, 0.5, 0.4916], ["O", "1b", 0.4007, 0.5, 0.0158], ["O", "2c", 0.2069, 0.2113, 0.244], ["O", "2c", 0.2836, 0.2151, 0.7393], ["O", "2c", 0.708, 0.288, 0.3127], ["O", "2c", 0.787, 0.299, 0.8224]], "relaxed_in": "r²SCAN", "starting_structure": "a calculated one from the Materials Project"}, "values": {"band_gap_eV": 3.68, "gap_type": "indirect", "valence_top_at": "zone-boundary point k = (0.5, 0, 0.5)", "conduction_bottom_at": "Γ", "least_direct_gap_eV": 3.75, "least_direct_gap_at": "Γ", "band_gap_with_spin_orbit_eV": 3.68, "least_direct_gap_with_spin_orbit_eV": 3.75}, "ground_state": {"method": "r²SCAN", "program": "dft", "energy_above_hull_meV_per_atom": 8, "band_gap_eV": 2.76, "band_gap_with_spin_orbit_eV": 2.77, "magnetic_order": "none"}, "run_times": {"this_property": ["HSE06 single point, 2 runs (20 atoms): 15 s (16 k-points) and 26 s (32 k-points) on 16 vCPUs (AMD EPYC).", "HSE06+SOC single point (20 atoms, 16 k-points): 2.4 min on 16 vCPUs (AMD EPYC).", "Together these used 49 vCPU-minutes."]}}